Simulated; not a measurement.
{"formula": "WMo3S8", "space_group": "P-6m2", "property": "second-order optical susceptibility", "method": {"name": "r²SCAN perturbation theory to third order, for the electrons at low frequency with the ions held, on the structure from r²SCAN+rVV10", "program": "The DFT code, with our own scripts for the figures over directions", "known_error": "In our tests on CdTe, ZnGeP₂, GaAs and ZnO, whose gaps in r²SCAN are under 1.5 eV, the largest entries were 1.2, 1.2, 1.35 and 3.2 times those measured with infrared light (ZnO's by Zu et al., arXiv:2304.14532), and a smaller entry was far rougher."}, "notes": ["The response has local fields but no excitons, and keeps r²SCAN's own gap, which is about 1.1 eV on its k-mesh, though a mesh can miss the band edges.", "d is half of χ⁽²⁾, in Voigt's notation with x along a and z along c. Symmetry, and Kleinman's at low frequency, gives the entries that aren't listed, and all change sign in the inverted crystal.", "A powder's d is Kurtz and Perry's root mean square over orientations, which ignores phase matching. The largest d is a size, without its sign.", "A direction in square brackets is a lattice vector's.", "The values leave out spin–orbit coupling."], "caution": "The crystal's structure or ground state is in some doubt; see the notes after the results.", "values": {"powder_d_pm_per_V": 3.48, "largest_d_with_pump_and_harmonic_polarised_alike_pm_per_V": 5.04, "light_polarised_for_that_d": "along [1 −1 0]", "d_pm_per_V": {"d22": -5.04}, "refractive_indices_for_light_polarised": {"across c": 3.785, "along c": 2.385}, "miller_ratio_pm_per_V": 0.003}, "structure": {"cell": {"a": 3.172, "c": 24.897}, "sites": [["W", "1a", 0, 0, 0], ["Mo", "1b", 0, 0, 0.5], ["Mo", "2h", "1/3", "2/3", 0.2503], ["S", "2g", 0, 0, 0.1878], ["S", "2g", 0, 0, 0.3128], ["S", "2h", "1/3", "2/3", 0.0627], ["S", "2h", "1/3", "2/3", 0.4375]], "relaxed_in": "r²SCAN+rVV10", "starting_structure": "a calculated one from the Alexandria database"}, "ground_state": {"method": "r²SCAN+rVV10", "program": "dft", "energy_above_hull_meV_per_atom": 0, "magnetic_order": "none"}, "notes_on_the_results": {"notes": ["Miller's ratio is the powder's d over the cube of the mean linear susceptibility. The run bounds its own numerical error at 0.02 pm/V in an entry of d.", "The remaining notes are on the crystal's structure and ground state.", "The crystal's relaxation began in space group P3m1 with 12 atoms in the primitive cell, and ended within 0.03 Å of the higher symmetry of space group P-6m2.", "At its size, the gap in r²SCAN+rVV10 is typically 20 to 40% too narrow, by our tests, and can be under half the real one."]}, "run_times": {"this_property": ["r²SCAN DFPT Raman tensors and χ⁽²⁾ with their ground state (12 atoms, 49 k-points, 288-point k-mesh for the density and further k-points of its own for the field's response): 1.9 min on 16 vCPUs (AMD EPYC)."]}}